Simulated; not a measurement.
{"title": "Selective deposition: a molecule's loss from a full layer of Hacac [acetylacetone (enol)] on bare W(110), by NH₃ [ammonia]", "notation": "A star marks what is bound to the surface. Where an atom or a bond is called the face's, it may be the layer's.", "scope": "Only a few sorts of loss were searched, and “the by-product” is whatever leaves the layer. The co-reactant has to react within the layer. Any that splits elsewhere on the metal and diffuses in is left out. No other isomer of what leaves was searched.", "series": [{"series": "Selective deposition: a molecule's loss from a layer of Hacac [acetylacetone (enol)] on each surface, by NH₃ [ammonia]", "what_changes": "the surface"}, {"series": "Selective deposition: a molecule's loss from a layer of each inhibitor on bare W(110), by NH₃ [ammonia]", "what_changes": "the inhibitor"}, {"series": "Selective deposition: a molecule's loss from a layer of Hacac [acetylacetone (enol)] on bare W(110), by each co-reactant", "what_changes": "the co-reactant"}], "method": {"slab": "The slab was cut from the bulk crystal, with 4 atomic layers. The lowest 2 are held at the bulk's places. Its pattern was then repeated in a wider cell. It carries a layer of C₅H₇O₂ from Hacac, held by C–W and O–W bonds (Hacac → C₅H₇O₂* + ½ H₂), with 4 in the cell, or 2.7 per nm². Learned potentials proposed that packing, and it's full by our own criterion. For each sort of loss up to three molecules were tried, from the half that the potential finds better held (or the nearest pairs, for a disulfide), and the easiest is given. A weaker one may go sooner, and the last ones later. For this record DFT relaxed all but the 42 held atoms of the slab's 140 (W₈₄C₂₀H₂₈O₈), in a periodic cell of 12.94 by 12.94 Å at 118° (1.48 nm²) that is 27.5 Å high.", "dft": "Plane-wave PAW DFT, with a cutoff of 540 eV (around which the plane waves fade out), a 2×2 mesh of k-points shifted from Γ by 0.5 and 0.5 of a step, Gaussian smearing of 0.2 eV and a dipole correction. Each gas is one molecule in a box, at the same cutoff. Structures were converged on r²SCAN+rVV10's own forces, to 0.03 eV/Å unless a doubt says otherwise, by our optimiser, in which a learned potential only chooses the next point. Each energy is then a single point with a search for lower electronic states, magnetic ones included. The values in optB88-vdW, rev-vdW-DF2 and RPBE are such single points on r²SCAN+rVV10's structures, and not those methods' own minima or saddles. RPBE has no dispersion term, so can put a state that dispersion binds, as it does a large adsorbed molecule, far too high.", "search_for_poses": "The bound state is the lowest unreacted one that the searches for reactions met, so only places near the reacting sites were tried.", "search_for_reactions": "The sorts of reaction were chosen by rule, from the molecule's groups and the face's sites. Each was searched with the potential PET-MAD (PET-MAD-S 1.6, learned from r²SCAN without spin), with D3(BJ) added, from many docked starts at a few sites of each kind, by climbing from half-made bonds and by driving them. DFT followed the likeliest paths of the likeliest sorts, going by their tops and by how firmly their products are held. A product is its own path's, and a lower one may lie at another site. A saddle has a negative curvature in DFT, and was followed down on both sides. No barrier was searched for between the gas, the bound state and a path's own start. A lower path, or another reaction altogether, may exist.", "warnings": "The optimiser's points go through the program's interface for dynamics, which can warn of a trajectory's energy whenever the search jumps to an unrelated structure. A real change of electronic state at a given structure shows against its single point, and is then listed as a doubt.", "states": "All of these are r²SCAN+rVV10's, unless a key names another method. An atom's number is its place in the cell, and a bonded neighbour is any atom within about 1.3 times the sum of the covalent radii, which at a saddle can be a mere contact. Energies count from the surface before the step, with any arriving gas far away. An imaginary wavenumber is from DFT's curvature along a direction that the optimiser's model gave, so its size is a lower limit. Where a molecule has no bound empty level, its LUMO is a state of its box. A d band's centre is taken from 10 eV below the Fermi level to 5 eV above. The dipole is the whole cell's, and is positive where its positive end is on top. Lists of vibrations hold the other atoms still, and so can give a smaller imaginary one. Positions are those of the molecule and the atoms that hold it, with the vacuum along +z."}, "known_errors": ["This method's transition states missed our check against measurements: r²SCAN+rVV10 put 18 of 19, mostly of small molecules on silicon and metals, lower against the gas than experiments do, and was off by 0.38 eV on average (76% of their mean size, or 3.7 decades in a rate at 250 °C), and rev-vdW-DF2 by 0.30 eV (59%). A second check judged r²SCAN+rVV10's mean errors by pass marks that we fixed beforehand. Its measurements are mostly of small molecules, and its desorptions mostly of weakly bound ones, near 200 K. The 55 free-energy barriers to desorption from metals were 22% off, mostly too high, which passes, but is no better than guessing one value for all (rev-vdW-DF2 was 30% off, mostly too low, and misses). Without Au and Ag r²SCAN+rVV10's error is 32%, which would miss. The 31 on bare oxides and graphite were 18% off, which passes (rev-vdW-DF2 was 29% off, and misses). The 20 prefactors of desorption were 1.5 decades off, mostly too high, which only just passes, but is no better than guessing one value for all. The 16 free-energy barriers to a first reaction on metals were 26% off, mostly too low, which misses (rev-vdW-DF2 was 26% off, mostly too low, and misses). The 14 free-energy barriers to a layer's decomposition on metals were 51% off, mostly too high, which misses, and is no better than guessing one value for all (rev-vdW-DF2 was 50% off, and misses). The worst was four times too high, in a perfect layer that left its fragments no free site, and 3 more layers gave no value. The 10 chances that a precursor reacts at a collision were 4.2 decades off, too high in 8, which misses, and is no better than guessing one value for all (rev-vdW-DF2 was 4.0 decades off, too high in 8, and misses). About half of those references are our estimates from the dose that saturates a face, whereas the calculation is for its best site. The 12 chances that H₂ or CH₄ reacts at a collision with a metal were 1.6 decades off, too high in 12, which passes (rev-vdW-DF2 was 1.0 decades off, too high in 10, and passes). The 43 full layers' densities were 27% off, which misses. On metals the outcome was right for 42 of 43 molecules that react on heating, and 18 of 27 that leave whole, which misses. Another 5 of its slowest cases hadn't ended. No rate was checked for a precursor of Mo, Ru or Hf, on a native oxide, or for any precursor on a layer.", "Outside the rates, energies are electronic ones, extrapolated to no smearing, with no zero-point, thermal or entropy terms and no spin–orbit coupling. They hold for this slab and coverage, and the slab's size wasn't varied for this case.", "The layer is one small, perfect patch, and its neighbours' rearranging adds noise to every energy. A molecule beside a gap, a step or an earlier loss may go much sooner. One that has made further bonds to the face or to its neighbours, which this layer leaves out, may go much later.", "These are calculated steps on ideal slabs, and no forecast of whether or where a film grows, even where the methods agree. A rule that we built on such steps called 22 of 50 published cases of selective deposition rightly (44%), where always saying “no selectivity” gets 25."], "doubts": ["Some of these results are doubtful; see the notes after them."], "binding": {"value": {"quantity": "adsorption energy, which is negative where it binds. With its sign turned it's the barrier to desorption, if none lies in the way of adsorption", "eV": {"r²SCAN+rVV10": -0.44, "optB88-vdW": -0.35, "rev-vdW-DF2": -0.36, "RPBE": 0.4}, "agreement": "The slab's 3 methods with dispersion agree on the sign, and span 0.09 eV, or 20% of r²SCAN+rVV10's value. RPBE, without dispersion, has the opposite sign to r²SCAN+rVV10."}, "held_by": "1 bond between its N and the face's W and 1 hydrogen bond between its H and the face's O", "shortest_distances_Å": {"its N to the face's W": 2.24, "its H to the face's O": 2.01}, "states": {"the surface alone": {"bonded_neighbours_Å": {"W66": "10 W at 2.62 to 3.09"}, "bader_charges_e": {"W66": 0.04}, "work_function_eV": 3.4, "d_band_centres_from_the_fermi_level_eV": {"W66": -0.29}, "dipole_e_Å": 1.35}, "the free molecule": {"bonded_neighbours_Å": {"N141": "H143 1.01, H142 1.01, H144 1.01", "H143": "N141 1.01"}, "bader_charges_e": {"N141": -1.05, "H143": 0.35}, "homo_lumo_gap_eV": {"r²SCAN+rVV10": 6.23}}, "the bound molecule": {"bonded_neighbours_Å": {"W66": "N141 2.24, 10 W at 2.70 to 3.14", "N141": "H143 1.01, H142 1.01, H144 1.02, W66 2.24", "H143": "N141 1.01"}, "bader_charges_e": {"W66": 0.32, "N141": -1.17, "H143": 0.41, "sum over the atoms from the gas": 0.07}, "work_function_eV": 3.12, "dipole_e_Å": 1.58}}, "vibrations": {"method": "r²SCAN+rVV10, harmonic, with imaginary wavenumbers written as negative", "moving_atoms": "H3NO", "zero_point_energy_less_the_reactants_eV": 0.14, "wavenumbers_per_cm": [3584, 3527, 3351, 1634, 1614, 1201, 702, 676, 578, 465, 425, 396, 292, 237, 191]}, "positions_Å": "W66 12.38 8.13 12.67; N141 12.18 7.86 14.88; H142 12.34 6.91 15.20; H143 12.87 8.45 15.33; H144 11.25 8.15 15.18"}, "reactions": [{"sort": "the group's replacement by the co-reactant", "equation": "C₅H₇O₂* + NH₃ → Hacac + NH₂*", "reacting_bonds": {"where_the_path's_search_began": "at a W atom bonded to one O and ten W, for the first molecule that was tried", "bonds_to_form": ["H142–O101"], "bonds_to_break": ["N141–H142"], "pairs_that_the_search_drew_together": ["N141–W82"], "bonds_free_to_break_or_stay": ["C100–W77", "O101–W81", "O101–W82", "C102–W76", "C102–W77", "C103–W76", "O105–W76", "O105–W80", "O105–W81"]}, "outcome": "One saddle was found on the path.", "values": [{"quantity": "barrier, from the bound molecule to the highest saddle", "eV": {"r²SCAN+rVV10": 0.93, "optB88-vdW": 0.9, "rev-vdW-DF2": 0.88, "RPBE": 0.9}, "agreement": "The slab's 3 methods with dispersion span 0.05 eV, or 5% of r²SCAN+rVV10's value."}, {"quantity": "energy of the highest saddle, from the reactants apart", "eV": {"r²SCAN+rVV10": 0.49, "optB88-vdW": 0.55, "rev-vdW-DF2": 0.52, "RPBE": 1.3}, "agreement": "The slab's 3 methods with dispersion agree on the sign, and span 0.06 eV, or 12% of r²SCAN+rVV10's value. RPBE, without dispersion, has the same sign as r²SCAN+rVV10."}, {"quantity": "reaction energy with all the products on the surface, from the reactants apart", "eV": {"r²SCAN+rVV10": 0.15, "optB88-vdW": 0.2, "rev-vdW-DF2": 0.2, "RPBE": 0.94}, "agreement": "The slab's 3 methods with dispersion agree on the sign, and span 0.05 eV, or 33% of r²SCAN+rVV10's value. RPBE, without dispersion, has the same sign as r²SCAN+rVV10."}, {"quantity": "reaction energy with the by-product in the gas, from the reactants apart", "eV": {"r²SCAN+rVV10": 1.98, "optB88-vdW": 1.7, "rev-vdW-DF2": 1.67, "RPBE": -0.11}, "agreement": "The slab's 3 methods with dispersion agree on the sign, and span 0.31 eV, or 16% of r²SCAN+rVV10's value. RPBE, without dispersion, has the opposite sign to r²SCAN+rVV10."}, {"quantity": "desorption energy of the by-product, which includes the surface's relaxation afterwards, with no barrier searched for", "eV": {"r²SCAN+rVV10": 1.83, "optB88-vdW": 1.5, "rev-vdW-DF2": 1.47, "RPBE": -1.05}, "agreement": "The slab's 3 methods with dispersion agree on the sign, and span 0.36 eV, or 20% of r²SCAN+rVV10's value. RPBE, without dispersion, has the opposite sign to r²SCAN+rVV10."}], "states": [{"state": "the path's start", "is": "a minimum", "energy_eV": -0.44, "lengths_Å": {"H142–O101": 2.82, "N141–H142": 1.01, "N141–W82": 3.35, "C100–W77": 2.21, "O101–W81": 2.2, "O101–W82": 2.12, "C102–W76": 2.47, "C102–W77": 2.5, "C103–W76": 2.14, "O105–W76": 2.42, "O105–W80": 2.22, "O105–W81": 2.07}, "bonded_neighbours_Å": {"W76": "C103 2.14, C102 2.47, O105 2.42, 10 W at 2.58 to 3.19", "W77": "C100 2.21, C102 2.50, 10 W at 2.68 to 3.25", "W80": "O105 2.22, C86 2.24, C88 2.60, 10 W at 2.70 to 3.27", "W81": "O105 2.07, O101 2.20, 10 W at 2.60 to 3.25", "W82": "O101 2.12, 10 W at 2.64 to 3.21", "C100": "O101 1.44, C102 1.46, C99 1.51, W77 2.21", "O101": "C100 1.44, W82 2.12, W81 2.20", "C102": "H109 1.08, C103 1.44, C100 1.46, W76 2.47, W77 2.50", "C103": "O105 1.42, C102 1.44, C104 1.49, W76 2.14", "O105": "C103 1.42, W81 2.07, W80 2.22, W76 2.42", "N141": "H143 1.01, H142 1.01, H144 1.02, W66 2.24", "H142": "N141 1.01"}, "bader_charges_e": {"W76": 0.37, "W77": 0.28, "W80": 0.46, "W81": 0.52, "W82": 0.33, "C100": 0.24, "O101": -1.15, "C102": -0.25, "C103": 0.25, "O105": -1.16, "N141": -1.17, "H142": 0.39, "sum over the atoms from the gas": 0.07}, "work_function_eV": 3.12, "dipole_e_Å": 1.58, "other_bonds_since_the_reactants": "W66–N141 formed"}, {"state": "the saddle", "is": "a saddle", "energy_eV": 0.49, "lengths_Å": {"H142–O101": 1.23, "N141–H142": 1.29, "N141–W82": 2.43, "C100–W77": 2.24, "O101–W81": 2.81, "O101–W82": 2.3, "C102–W76": 2.48, "C102–W77": 2.46, "C103–W76": 2.14, "O105–W76": 2.37, "O105–W80": 2.27, "O105–W81": 2.07}, "angles_deg": {"N141–H142–O101": 162, "W81–O101–H142": 130, "W82–O101–H142": 70}, "imaginary_wavenumber_per_cm": 1111, "bonded_neighbours_Å": {"W76": "C103 2.14, C102 2.48, O105 2.37, 10 W at 2.60 to 3.19", "W77": "C100 2.24, C102 2.46, 10 W at 2.68 to 3.23", "W80": "C86 2.24, C88 2.60, O105 2.27, 10 W at 2.68 to 3.27", "W81": "O105 2.07, 10 W at 2.59 to 3.23", "W82": "O101 2.30, N141 2.43, 10 W at 2.66 to 3.21", "C100": "O101 1.43, C102 1.47, C99 1.52, W77 2.24", "O101": "H142 1.23, C100 1.43, W82 2.30", "C102": "H109 1.08, C103 1.45, C100 1.47, W77 2.46, W76 2.48", "C103": "O105 1.42, C102 1.45, C104 1.49, W76 2.14", "O105": "C103 1.42, W81 2.07, W80 2.27, W76 2.37", "N141": "H143 1.02, H144 1.02, H142 1.29, W66 2.26, W82 2.43", "H142": "O101 1.23, N141 1.29"}, "bader_charges_e": {"W76": 0.38, "W77": 0.29, "W80": 0.45, "W81": 0.35, "W82": 0.38, "C100": 0.26, "O101": -1.16, "C102": -0.25, "C103": 0.25, "O105": -1.17, "N141": -1.29, "H142": 0.54}, "work_function_eV": 3.29, "dipole_e_Å": 1.45, "other_bonds_since_the_reactants": "W66–N141 formed"}, {"state": "the path's end", "is": "a minimum", "energy_eV": 0.15, "lengths_Å": {"H142–O101": 0.97, "N141–H142": 2.08, "N141–W82": 2.21, "C100–W77": 2.27, "O101–W81": 2.96, "O101–W82": 2.93, "C102–W76": 2.45, "C102–W77": 2.47, "C103–W76": 2.13, "O105–W76": 2.31, "O105–W80": 2.25, "O105–W81": 2.09}, "bonded_neighbours_Å": {"W76": "C103 2.13, C102 2.45, O105 2.31, 10 W at 2.61 to 3.17", "W77": "C100 2.27, C102 2.47, 10 W at 2.68 to 3.20", "W80": "C86 2.23, C88 2.60, O105 2.25, 10 W at 2.68 to 3.27", "W81": "O105 2.09, 10 W at 2.58 to 3.21", "W82": "N141 2.21, 10 W at 2.66 to 3.20", "C100": "O101 1.45, C102 1.46, C99 1.52, W77 2.27", "O101": "H142 0.97, C100 1.45", "C102": "H109 1.08, C103 1.45, C100 1.46, W76 2.45, W77 2.47", "C103": "O105 1.43, C102 1.45, C104 1.49, W76 2.13", "O105": "C103 1.43, W81 2.09, W80 2.25, W76 2.31", "N141": "H143 1.02, H144 1.02, W66 2.16, W82 2.21", "H142": "O101 0.97"}, "bader_charges_e": {"W76": 0.4, "W77": 0.3, "W80": 0.46, "W81": 0.32, "W82": 0.39, "C100": 0.22, "O101": -1.12, "C102": -0.25, "C103": 0.24, "O105": -1.16, "N141": -1.3, "H142": 0.56}, "work_function_eV": 3.34, "dipole_e_Å": 1.4, "other_bonds_since_the_reactants": "W66–N141 formed"}, {"state": "the surface after the step", "is": "a minimum", "lengths_Å": {"N141–W82": 2.17}, "bonded_neighbours_Å": {"W76": "10 W at 2.61 to 3.15", "W77": "10 W at 2.66 to 3.15", "W80": "C86 2.18, C88 2.65, 10 W at 2.69 to 3.28", "W81": "10 W at 2.61 to 3.17", "W82": "N141 2.17, 10 W at 2.67 to 3.18", "N141": "H143 1.02, H144 1.02, W66 2.17, W82 2.17"}, "bader_charges_e": {"W76": -0.01, "W77": -0.06, "W80": 0.26, "W81": -0.07, "W82": 0.32, "N141": -1.28}, "work_function_eV": 3.53, "dipole_e_Å": 1.24, "other_bonds_since_the_reactants": "W66–N141 formed"}, {"state": "the leaving gas", "is": "a molecule of C₅H₈O₂", "lengths_Å": {"H142–O101": 1.03}, "bonded_neighbours_Å": {"C100": "O101 1.31, C102 1.37, C99 1.49", "O101": "H142 1.03, C100 1.31", "C102": "H109 1.08, C100 1.37, C103 1.43", "C103": "O105 1.25, C102 1.43, C104 1.50", "O105": "C103 1.25", "H142": "O101 1.03"}, "bader_charges_e": {"C100": 0.67, "O101": -1.2, "C102": -0.05, "C103": 0.92, "O105": -1.2, "H142": 0.64}, "homo_lumo_gap_eV": {"r²SCAN+rVV10": 4.08}}], "vibrations_at_its_top": {"method": "r²SCAN+rVV10, harmonic, with imaginary wavenumbers written as negative", "moving_atoms": "C5H10NO3", "zero_point_energy_less_the_reactants_eV": -0.0, "wavenumbers_per_cm": [3491, 3388, 3141, 3113, 3098, 3079, 3033, 2976, 2967, 1630, 1562, 1492, 1481, 1471, 1462, 1448, 1428, 1383, 1378, 1279, 1196, 1145, 1077, 1047, 1036, 1013, 955, 927, 817, 802, 782, 738, 718, 665, 630, 587, 577, 503, 484, 476, 462, 436, 427, 386, 331, 317, 299, 287, 257, 239, 229, 185, 178, 143, 131, 116, -1116]}, "positions_Å": {"the saddle": "W66 12.41 8.14 12.63; W76 10.23 1.62 12.64; W77 9.99 4.37 12.70; W80 12.92 -0.09 12.83; W81 12.81 2.80 12.63; W82 12.51 5.43 12.70; C99 10.14 5.07 16.01; C100 10.72 4.34 14.82; O101 12.14 4.50 14.76; C102 10.20 2.97 14.72; C103 10.78 1.65 14.71; C104 10.44 0.65 15.77; O105 12.07 1.57 14.13; H106 10.68 4.77 16.93; H107 9.09 4.82 16.13; H108 10.20 6.16 15.93; H109 9.22 2.91 15.17; H110 10.77 -0.35 15.47; H111 10.88 0.90 16.74; H112 9.35 0.61 15.87; N141 12.33 6.98 14.57; H142 12.27 5.72 14.86; H143 13.15 7.32 15.05; H144 11.50 7.35 15.04", "the surface after the step": "W66 12.38 8.16 12.67; W76 10.32 1.62 12.57; W77 10.03 4.36 12.60; W80 12.89 -0.04 12.76; W81 12.75 2.77 12.62; W82 12.47 5.45 12.68; N141 12.33 6.82 14.37; H143 13.13 6.94 14.98; H144 11.50 6.73 14.94"}}], "rates": {"about": "Rates are by transition-state theory, from each named method's energies on r²SCAN+rVV10's structures, with a value for each temperature. The spread is the range of the methods' logarithms. rev-vdW-DF2 and optB88-vdW are close kin, so their agreement shows little. Gases are ideal, with their translation, rigid rotation, symmetry number and spin. Calculated vibrations are r²SCAN+rVV10's harmonic ones, of the whole molecule and of the surface's light atoms that it engages. A small imaginary one counts as real, and any under 50 cm⁻¹ is raised to that. Every site is taken to cover 0.2 nm², to match the calculated one, to ignore its neighbours and to trap each molecule that strikes it while it's empty. Desorption follows from that by detailed balance. “At once” marks a constant over kT/h, about 10¹³ s⁻¹, where this theory fails and no spread is given. A reaction's rate is how fast an unreacted site is converted for good, if that were its only reaction. A layer's group that leaves as a molecule counts as lost only once it's in the gas. The rate includes the wait for a molecule, so it can't exceed the collisions, and methods that all reach that limit may still differ on the barrier. Tunnelling, other conformers and a weakly bound molecule's free gliding are left out, so the spread isn't the whole error. These are single steps on an ideal face, and not rates of growth.", "celsius": [150, 250, 350, 450], "gas_pressure_Pa": 10, "log10_collisions_with_a_site_per_second": [4.8, 4.7, 4.7, 4.7], "the_whole_molecule": {"vibrations": "calculated", "entropy_of_adsorption_J_per_mol_K_at_250_C_and_1_bar": -158, "desorption": {"log10_rate_constant_per_second": {"r²SCAN+rVV10": ["at once", "at once", "at once", "at once"], "rev-vdW-DF2": ["at once", "at once", "at once", "at once"], "optB88-vdW": ["at once", "at once", "at once", "at once"]}}, "log10_share_of_sites_taken_if_it_did_not_react": {"r²SCAN+rVV10": [-8.3, -9.0, -9.6, -9.9], "rev-vdW-DF2": [-9.2, -9.8, -10.2, -10.5], "optB88-vdW": [-9.4, -9.9, -10.3, -10.5], "spread": [1.1, 0.9, 0.7, 0.6]}}, "reactions": [{"equation": "C₅H₇O₂* + NH₃ → Hacac + NH₂*", "vibrations": "calculated", "over_its_transition_state_from_the_bound_molecule": {"log10_prefactor_per_second_at_250_C": 12.8, "arrhenius_activation_energy_eV_at_250_C": {"r²SCAN+rVV10": 0.8, "rev-vdW-DF2": 0.75, "optB88-vdW": 0.77}, "log10_rate_constant_per_second": {"r²SCAN+rVV10": [3.3, 5.1, 6.3, 7.2], "rev-vdW-DF2": [3.9, 5.6, 6.7, 7.6], "optB88-vdW": [3.6, 5.4, 6.6, 7.5], "spread": [0.6, 0.5, 0.4, 0.4]}}, "log10_reverse_rate_constant_per_second": {"r²SCAN+rVV10": [9.9, 10.5, 10.8, 11.1], "rev-vdW-DF2": [10.2, 10.7, 11.0, 11.3], "optB88-vdW": [9.8, 10.4, 10.8, 11.0], "spread": [0.4, 0.3, 0.2, 0.3]}, "desorption_of_its_by_product": {"log10_prefactor_per_second_at_250_C": 20.1, "arrhenius_activation_energy_eV_at_250_C": {"r²SCAN+rVV10": 1.77, "rev-vdW-DF2": 1.41, "optB88-vdW": 1.44}, "log10_rate_constant_per_second": {"r²SCAN+rVV10": [-1.0, 3.1, 5.8, 7.7], "rev-vdW-DF2": [3.3, 6.6, 8.7, 10.3], "optB88-vdW": [2.9, 6.2, 8.4, 10.0], "spread": [4.3, 3.5, 2.9, 2.6]}}, "log10_chance_that_a_colliding_molecule_reacts_before_it_leaves": {"r²SCAN+rVV10": [-20.7, -16.1, -13.0, -10.7], "rev-vdW-DF2": [-17.0, -13.1, -10.5, -8.6], "optB88-vdW": [-17.4, -13.4, -10.7, -8.8], "spread": [3.7, 3.0, 2.5, 2.1]}, "log10_rate_per_site_per_second": {"r²SCAN+rVV10": [-15.9, -11.3, -8.3, -6.0], "rev-vdW-DF2": [-12.2, -8.4, -5.8, -3.9], "optB88-vdW": [-12.6, -8.7, -6.0, -4.2], "spread": [3.7, 2.9, 2.5, 2.1]}}]}, "notes_on_the_results": {"doubts": ["The layer is crowded, in that its weakest molecule gains 0.5 eV less than a lone one in r²SCAN+rVV10. Any one molecule's loss can relieve that, so a fast loss may only thin the layer."]}, "run_times": ["r²SCAN+rVV10 relaxation, with the learned potential PET-MAD choosing the steps, 6 runs (129 to 144 atoms): 225 to 677 s each on 16 vCPUs (AMD EPYC, Intel Xeon).", "r²SCAN+rVV10 single point, with a search for lower electronic states, 9 runs (129 to 144 atoms): 878 to 1,681 s each on 16 vCPUs (AMD EPYC).", "r²SCAN+rVV10 relaxation of a molecule in the DFT code, with the learned potential PET-MAD choosing the steps, 2 runs (4 to 15 atoms): 15 to 103 s each on 8 vCPUs (AMD EPYC, Intel Xeon).", "r²SCAN+rVV10 single point of a molecule in the DFT code, with a search for lower electronic states, 2 runs (4 to 15 atoms): 16 to 83 s each on 8 vCPUs (AMD EPYC).", "search for the step's paths with the learned potential PET-MAD and D3(BJ) (144 atoms): 6,245 s on 32 vCPUs (AMD EPYC).", "r²SCAN+rVV10 search for saddles and their ends in the DFT code, with the learned potential PET-MAD choosing the steps (144 atoms): 2,326 s on 16 vCPUs (AMD EPYC).", "anneals by molecular dynamics, and relaxations with a learned potential, and not DFT (129 atoms): 44 s on one shared H100.", "rev-vdW-DF2 single point of a molecule in the DFT code, with a search for lower electronic states, 2 runs (4 to 15 atoms): 9 to 34 s each on 8 vCPUs (AMD EPYC).", "optB88-vdW single point of a molecule in the DFT code, with a search for lower electronic states, 2 runs (4 to 15 atoms): 11 to 34 s each on 8 vCPUs (AMD EPYC).", "RPBE single point of a molecule in the DFT code, with a search for lower electronic states, 2 runs (4 to 15 atoms): 12 to 19 s each on 8 vCPUs (AMD EPYC).", "rev-vdW-DF2 single point, with a search for lower electronic states (140 atoms): 681 s on 16 vCPUs (AMD EPYC).", "optB88-vdW single point, with a search for lower electronic states (140 atoms): 817 s on 16 vCPUs (AMD EPYC).", "RPBE single point, with a search for lower electronic states (140 atoms): 666 s on 16 vCPUs (AMD EPYC).", "rev-vdW-DF2 single points on 4 structures in the DFT code, with a search for lower electronic states (144 atoms): 2,804 s on 16 vCPUs (AMD EPYC).", "optB88-vdW single points on 4 structures in the DFT code, with a search for lower electronic states (144 atoms): 2,912 s on 16 vCPUs (AMD EPYC).", "RPBE single points on 4 structures in the DFT code, with a search for lower electronic states (144 atoms): 2,776 s on 16 vCPUs (AMD EPYC).", "r²SCAN+rVV10 force constants by finite differences in the DFT code, 10 runs (129 to 144 atoms): 488 to 5,488 s each on 16 vCPUs (AMD EPYC).", "r²SCAN+rVV10 force constants by finite differences in the DFT code, 2 runs (4 to 15 atoms): 62 to 567 s each on 8 vCPUs (AMD EPYC)."]}